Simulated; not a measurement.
{"formula": "BiCrWO6", "space_group": "P4_2nm", "property": "phonon spectrum", "method": {"name": "harmonic phonons by finite displacements in r²SCAN+U", "program": "The DFT code for the forces and phonopy 4.13 for the dynamical matrices, with our own scripts for the force constants, their interpolation and the sums", "known_error": "In our tests of r²SCAN on magnetic insulators, mostly with a U, the highest optical frequency at Γ, without any longitudinal shift, was typically 1% from the measured one and at worst 35% (17 crystals), and the entropy, which lacks the spins' part, up to 22% too low (4). Those tests had phonopy's usual interpolation, and not this one, which hasn't been tested against measurement. It's least sure for the softest sound waves, which it can make too stiff or too soft, and so for the displacements, above all in layers, chains or molecules."}, "notes": ["The force constants are from frozen waves at 6 distinct wavevectors, on a superlattice that is at least 9 Å across.", "The LO–TO splitting is from Born charges and ε∞ found by perturbation theory with PBEsol+U, on the crystal as relaxed in PBEsol+U, with a U of 2.8 eV on Cr and 6.2 eV on W, so the longitudinal modes and the highest frequency are less sure than the rest.", "On a superlattice under 10 Å across the displacements may be off by 5% or more, since it has few of the long waves on which they rest.", "The sums over the modes are given whether or not the crystal survives to each temperature, and leave out anharmonicity, thermal expansion and the spins' part.", "An instability between the calculated wavevectors could be missed, as could a weak one to a uniform strain.", "The Debye temperature is that of a Debye spectrum with the same mean frequency, and can lie far from the usual one, which rests on the sound waves.", "The vibrations are calculated without spin–orbit coupling, which can shift them with such heavy atoms.", "The remaining notes are on the crystal's structure and ground state.", "In our tests on oxides, the gap in r²SCAN with a U missed measured ones by 0.5 eV on average, and was about as often too wide as too narrow.", "With spin–orbit coupling a gap in r²SCAN+U is usually too narrow, so it needn't be nearer the real one than the gap without.", "r²SCAN+U can choose the wrong magnetic order, or give one to a crystal that really has none."], "caution": "The crystal's structure or ground state is in some doubt; see the notes after the results.", "values": {"has_imaginary_modes": false, "highest_frequency_cm-1": 823, "optical_frequencies_at_gamma_cm-1": [43, 43, 101, 102, 102, 104, 127, 127, 159, 177, 183, 183, 190, 194, 230, 230, 243, 243, 254, 282, 282, 303, 308, 308, 320, 352, 352, 354, 363, 391, 391, 434, 440, 443, 443, 455, 464, 464, 495, 500, 530, 530, 558, 576, 620, 620, 620, 703, 730, 809, 820], "frequencies_at_zone_boundary_cm-1": {"Z": [30, 30, 51, 51, 84, 84, 108, 108, 128, 128, 128, 128, 164, 164, 184, 184, 230, 230, 233, 233, 237, 237, 289, 289, 307, 307, 321, 321, 354, 354, 387, 387, 390, 390, 437, 437, 438, 438, 476, 476, 492, 492, 523, 523, 557, 557, 621, 621, 637, 637, 730, 730, 815, 815], "M": [38, 38, 68, 68, 82, 82, 112, 112, 144, 144, 159, 159, 164, 164, 178, 178, 207, 207, 229, 229, 281, 281, 304, 304, 306, 306, 349, 349, 351, 351, 370, 370, 378, 378, 412, 412, 440, 440, 454, 454, 472, 472, 511, 511, 527, 527, 619, 619, 674, 674, 715, 715, 807, 807], "A": [41, 41, 72, 72, 107, 115, 115, 120, 139, 147, 147, 156, 166, 166, 170, 170, 193, 193, 227, 227, 279, 283, 303, 311, 311, 316, 328, 334, 334, 367, 372, 372, 395, 395, 402, 402, 433, 443, 461, 461, 484, 484, 508, 510, 512, 512, 620, 620, 676, 679, 713, 714, 805, 808], "X": [66, 66, 82, 82, 102, 102, 119, 119, 138, 138, 141, 141, 163, 163, 193, 193, 233, 233, 244, 244, 262, 262, 288, 288, 304, 304, 329, 329, 351, 351, 395, 395, 405, 405, 430, 430, 459, 459, 472, 472, 513, 513, 536, 536, 561, 561, 613, 613, 635, 635, 721, 721, 807, 807], "R": [74, 74, 84, 84, 103, 103, 116, 116, 127, 127, 143, 143, 174, 174, 198, 198, 221, 221, 246, 246, 266, 266, 274, 274, 295, 295, 324, 324, 375, 375, 379, 379, 414, 414, 432, 432, 463, 463, 475, 475, 511, 511, 528, 528, 559, 559, 626, 626, 628, 628, 720, 720, 805, 805]}, "dispersion_cm-1": {"(ζ, 0, 0)": {"ζ = 0": [0, 0, 0, 43, 45, 101, 102, 103, 104, 127, 133, 159, 177, 183, 190, 194, 202, 230, 230, 243, 254, 256, 282, 289, 303, 308, 320, 343, 352, 354, 358, 363, 391, 434, 440, 441, 443, 455, 460, 464, 467, 495, 500, 530, 558, 576, 582, 620, 620, 703, 720, 730, 809, 820], "ζ = 1/4*": [43, 54, 58, 72, 86, 94, 105, 114, 115, 129, 133, 152, 170, 187, 188, 210, 211, 241, 247, 249, 260, 268, 287, 291, 291, 317, 327, 328, 340, 369, 373, 382, 404, 419, 428, 440, 455, 461, 468, 469, 482, 492, 510, 541, 558, 574, 578, 590, 663, 676, 706, 729, 808, 815], "ζ = 1/2": [66, 66, 82, 82, 102, 102, 119, 119, 138, 138, 141, 141, 163, 163, 193, 193, 233, 233, 244, 244, 262, 262, 288, 288, 304, 304, 329, 329, 351, 351, 395, 395, 405, 405, 430, 430, 459, 459, 472, 472, 513, 513, 536, 536, 561, 561, 613, 613, 635, 635, 721, 721, 807, 807]}, "(ζ, ζ, 0)": {"ζ = 0": [0, 0, 0, 43, 45, 101, 102, 103, 104, 127, 133, 159, 177, 183, 190, 194, 202, 230, 230, 243, 254, 256, 282, 289, 303, 308, 320, 343, 352, 354, 358, 363, 391, 434, 440, 441, 443, 455, 460, 464, 467, 495, 500, 530, 558, 576, 582, 620, 620, 703, 720, 730, 809, 820], "ζ = 1/4*": [33, 57, 58, 79, 84, 102, 105, 125, 126, 139, 141, 153, 169, 182, 197, 210, 211, 227, 238, 263, 266, 269, 272, 303, 306, 319, 320, 334, 350, 363, 374, 386, 404, 407, 412, 432, 449, 460, 461, 467, 468, 505, 525, 533, 542, 549, 604, 619, 619, 680, 711, 734, 793, 823], "ζ = 1/2": [38, 38, 68, 68, 82, 82, 112, 112, 144, 144, 159, 159, 164, 164, 178, 178, 207, 207, 229, 229, 281, 281, 304, 304, 306, 306, 349, 349, 351, 351, 370, 370, 378, 378, 412, 412, 440, 440, 454, 454, 472, 472, 511, 511, 527, 527, 619, 619, 674, 674, 715, 715, 807, 807]}, "(0, 0, ζ)": {"ζ = 0": [0, 0, 0, 43, 43, 101, 102, 102, 104, 127, 127, 177, 183, 183, 186, 190, 194, 230, 230, 243, 243, 254, 282, 282, 303, 308, 308, 329, 352, 352, 354, 391, 391, 426, 434, 440, 443, 443, 464, 464, 478, 500, 530, 530, 538, 576, 620, 620, 620, 637, 724, 730, 810, 820], "ζ = 1/4*": [22, 22, 45, 45, 60, 94, 94, 108, 113, 128, 128, 154, 178, 178, 183, 183, 211, 230, 230, 240, 240, 248, 286, 286, 307, 307, 310, 327, 353, 353, 364, 391, 391, 413, 435, 439, 440, 440, 471, 471, 483, 498, 527, 527, 545, 569, 620, 620, 627, 639, 726, 730, 811, 819], "ζ = 1/2": [30, 30, 51, 51, 84, 84, 108, 108, 128, 128, 128, 128, 164, 164, 184, 184, 230, 230, 233, 233, 237, 237, 289, 289, 307, 307, 321, 321, 354, 354, 387, 387, 390, 390, 437, 437, 438, 438, 476, 476, 492, 492, 523, 523, 557, 557, 621, 621, 637, 637, 730, 730, 815, 815]}}, "density_of_states": {"bin_width_cm-1": 50, "percent_of_modes": [2, 8, 11, 8, 7, 9, 8, 7, 8, 8, 7, 4, 3, 3, 4, 1, 3]}, "mean_frequency_cm-1": 351, "mean_frequency_by_element_cm-1": {"Bi": 107, "Cr": 287, "W": 192, "O": 429}, "debye_temperature_of_the_mean_frequency_K": 673, "widest_gap_cm-1": 57, "branch_groups": [{"branches": 52, "range_cm-1": [0, 735], "kinetic_energy_percent": {"O": 65, "Bi": 12, "Cr": 12, "W": 12}}, {"branches": 2, "range_cm-1": [792, 823], "kinetic_energy_percent": {"O": 99}}], "zero_point_energy_meV_per_atom": 65.3, "vibrational_free_energy_meV_per_atom": {"50 K": 65, "100 K": 63, "200 K": 53, "298 K": 36, "600 K": -54, "1000 K": -228}, "vibrational_entropy_J_per_K_mol_atoms": {"50 K": 1.7, "100 K": 5.5, "200 K": 13.5, "298 K": 20.4, "600 K": 35.5, "1000 K": 47.6}, "isochoric_heat_capacity_J_per_K_mol_atoms": {"50 K": 3.3, "100 K": 8.1, "200 K": 15.3, "298 K": 19.2, "600 K": 23.2, "1000 K": 24.3}, "isochoric_specific_heat_at_298_K_J_per_g_K": 0.319, "mean_on_site_force_constant_N_per_m": {"Bi": 202, "Cr": 287, "W": 577, "O": 206}, "rms_displacement_along_one_axis_at_298_K_Å": {"Bi": 0.08, "Cr": 0.062, "W": 0.058, "O": 0.087}, "rms_displacement_along_one_axis_at_0_K_Å": {"Bi": 0.031, "Cr": 0.037, "W": 0.026, "O": 0.057}, "rms_displacement_by_axis_at_298_K_Å": {"Bi": {"c": 0.066, "perpendicular to c": 0.086}, "Cr": {"c": 0.056, "perpendicular to c": 0.064}, "W": {"c": 0.052, "perpendicular to c": 0.061}, "O": {"c": 0.078, "perpendicular to c": 0.091}}}, "structure": {"cell": {"a": 4.826, "c": 9.546}, "sites": [["Bi", "2a", 0, 0, 0], ["Cr", "2a", 0, 0, 0.3264], ["W", "2a", 0, 0, 0.6625], ["O", "4c", 0.1691, 0.1691, 0.4958], ["O", "4c", 0.2074, 0.2074, 0.7929], ["O", "4c", 0.2154, 0.2154, 0.1778]], "relaxed_in": "r²SCAN+U (U = 1 eV on Cr and 3 eV on W)", "starting_structure": "a calculated one from the Alexandria database"}, "ground_state": {"method": "r²SCAN+U", "program": "dft", "energy_above_hull_meV_per_atom": 111, "magnetic_order": "antiferromagnetic"}, "notes_on_the_results": {"notes": ["For the interpolation, each force constant, apart from the dipoles' part, which is summed by Ewald's method, is shared among its pair's periodic images, with weights that fall as the seventh power of their distance, and the shares are then adjusted to meet Born and Huang's conditions of rotational invariance and zero stress. That leaves the modes at the superlattice's own wavevectors as they were calculated.", "The optical frequencies at Γ are without the shift of the longitudinal modes, which takes none above the highest.", "The zone's boundary is listed only where a wave doubles the cell. The softest mode there has 65% of its kinetic energy on Bi and 22% on W, and moves the atoms mostly perpendicular to c. Bi moves furthest.", "The forces are those of its calculated antiferromagnetic order at 0 K.", "The dispersion's lines are in the reciprocal axes of the conventional cell, and run from Γ up to the wave that doubles the primitive cell. A point with * is interpolated, which is least sure for the lowest branches, and can make a real mode imaginary, or an imaginary one real. At ζ = 0 the longitudinal modes have their shift for that direction. On a superlattice under 10 Å across, a low mode with * can be off by half or more, as one was in our test of HfVGe.", "The remaining notes are on the crystal's structure and ground state.", "The ground state's band edges weren't searched for again with spin–orbit coupling, so its gap with that may be too wide."]}, "run_times": {"this_property": ["r²SCAN+U single point, 74 runs (spin-polarised): from 23 s (36 atoms, 64 k-points) to 5.2 min (72 atoms, 32 k-points) on 16 vCPUs (AMD EPYC), summing to 3.3 h.", "PBEsol+U single point (36 atoms, 32 k-points, spin-polarised): 31 s on 4 vCPUs (AMD EPYC).", "PBEsol+U single point (36 atoms, 100 k-points, spin-polarised): 19 s on 16 vCPUs (AMD EPYC).", "PBEsol+U relaxation (36 atoms, 32 k-points, spin-polarised, 6 steps): 19 s on 16 vCPUs (AMD EPYC).", "PBEsol+U single point with band energies, 3 runs (36 atoms, 100 k-points, spin-polarised): from 43 s (bands at 25 k-points) to 58 s (bands at 40 k-points) on 16 vCPUs (AMD EPYC), summing to 2.5 min.", "PBEsol+U DFPT permittivity and Born charges with their ground state (36 atoms, 32 k-points, further k-points of its own for the field's response, spin-polarised): 2.4 min on 16 vCPUs (AMD EPYC).", "phonopy, phonon spectrum and thermal properties from given force constants (18 atoms): 3 s on 4 vCPUs (AMD EPYC).", "phonopy, phonon spectrum and thermal properties from given force constants (18 atoms): 18 s on 1 vCPU (Intel Xeon).", "phonopy, phonon density of states from given force constants (18 atoms): 4 s on 1 vCPU (Intel Xeon).", "phonopy, phonon dispersion from given force constants (18 atoms): 1 s on 1 vCPU (Intel Xeon).", "Together these used 55 vCPU-hours."]}}